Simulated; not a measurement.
{"formula": "SrCaGeS4", "space_group": "P2_1/m", "property": "phonon spectrum", "method": {"name": "harmonic phonons by finite displacements in r²SCAN", "program": "Our DFT code for the forces and phonopy 4.13 for the interpolation, with our own scripts for the force constants and sums", "known_error": "In our tests of r²SCAN, 11 of 136 crystals with a measured structure had an imaginary mode, and in 7 crystals whose lowest mode was at 20i to 73i cm⁻¹, VASP's lay within 9 cm⁻¹ of it."}, "notes": ["The force constants are from frozen waves at 8 distinct wavevectors, on a superlattice that is at least 13 Å across.", "The LO–TO splitting is from Born charges and ε∞ found by perturbation theory in our DFT code with r²SCAN.", "The optical frequencies at Γ are without the shift of the longitudinal modes.", "The zone's boundary is listed only where a wave doubles the cell.", "The dispersion's lines are in the reciprocal axes of the conventional cell, and run from Γ up to the wave that doubles the primitive cell. A point with * is interpolated, which is least sure for the lowest branches, and can make a real mode imaginary. At ζ = 0 the longitudinal modes have their shift for that direction.", "A negative frequency is an imaginary one.", "Wavevectors q are in the reciprocal axes of the conventional cell.", "The remaining notes are on the crystal's structure and ground state.", "The gap in r²SCAN is typically 20 to 30% too narrow, by our tests."], "caution": "Some of these results are doubtful; see the notes after them.", "values": {"has_imaginary_modes": true, "most_imaginary_frequency_cm-1": -72, "most_imaginary_at": "Γ", "highest_frequency_cm-1": 458, "optical_frequencies_at_gamma_cm-1": [-72, -18, 27, 77, 79, 85, 97, 98, 101, 104, 105, 126, 131, 134, 142, 149, 150, 160, 168, 171, 187, 187, 194, 195, 200, 204, 205, 240, 248, 263, 271, 384, 387, 388, 391, 405, 405, 419, 428], "highest_longitudinal_frequency_at_gamma_cm-1": 458, "frequencies_at_zone_boundary_cm-1": {"q = (0, 0, 1/2)": [-67, -20, 34, 47, 57, 62, 62, 75, 90, 98, 100, 106, 110, 113, 114, 124, 140, 142, 152, 152, 167, 171, 178, 187, 187, 188, 194, 194, 204, 207, 246, 250, 264, 279, 385, 386, 391, 391, 409, 410, 419, 457], "q = (1/2, 0, 1/2)": [-64, -26, 16, 22, 50, 54, 61, 75, 100, 101, 104, 110, 115, 120, 121, 128, 134, 134, 139, 158, 159, 164, 177, 182, 186, 187, 190, 204, 225, 227, 235, 248, 263, 273, 385, 386, 390, 391, 410, 423, 423, 430], "q = (1/2, 0, 0)": [-62, -42, -16, 34, 68, 75, 76, 80, 93, 93, 99, 104, 109, 113, 114, 120, 140, 140, 141, 150, 157, 159, 162, 185, 187, 192, 200, 207, 216, 234, 236, 252, 264, 283, 384, 388, 389, 392, 407, 409, 433, 436], "q = (0, 1/2, 0)": [38, 38, 48, 48, 57, 57, 78, 78, 88, 88, 99, 99, 113, 113, 129, 129, 145, 145, 152, 152, 161, 161, 180, 180, 203, 203, 208, 208, 223, 223, 239, 239, 247, 247, 385, 385, 399, 399, 410, 410, 421, 421], "q = (0, 1/2, 1/2)": [44, 44, 48, 48, 72, 72, 80, 80, 91, 91, 94, 94, 114, 114, 123, 123, 147, 147, 157, 157, 162, 162, 182, 182, 199, 199, 206, 206, 220, 220, 238, 238, 245, 245, 385, 385, 399, 399, 406, 406, 430, 430], "q = (1/2, 1/2, 0)": [46, 46, 60, 60, 62, 62, 76, 76, 96, 96, 108, 108, 113, 113, 118, 118, 126, 126, 151, 151, 158, 158, 194, 194, 198, 198, 209, 209, 226, 226, 240, 240, 249, 249, 385, 385, 405, 405, 409, 409, 420, 420], "q = (1/2, 1/2, 1/2)": [49, 49, 56, 56, 68, 68, 73, 73, 95, 95, 103, 103, 118, 118, 126, 126, 133, 133, 151, 151, 154, 154, 189, 189, 204, 204, 211, 211, 221, 221, 235, 235, 247, 247, 385, 385, 406, 406, 410, 410, 418, 418]}, "dispersion_cm-1": {"(ζ, 0, 0)": {"ζ = 0": [-72, -18, 0, 0, 0, 27, 77, 79, 85, 98, 101, 103, 105, 105, 126, 133, 134, 142, 149, 150, 160, 171, 171, 187, 192, 194, 195, 200, 204, 232, 248, 249, 263, 290, 384, 388, 390, 391, 405, 407, 419, 449], "ζ = 1/4*": [-68, -27, -2, 30, 45, 59, 69, 82, 86, 95, 97, 102, 110, 111, 120, 127, 138, 140, 144, 155, 157, 161, 172, 182, 187, 193, 200, 204, 215, 233, 235, 254, 264, 287, 384, 388, 389, 392, 406, 409, 423, 445], "ζ = 1/2": [-62, -42, -16, 34, 68, 75, 76, 80, 93, 93, 99, 104, 109, 113, 114, 120, 140, 140, 141, 150, 157, 159, 162, 185, 187, 192, 200, 207, 216, 234, 236, 252, 264, 283, 384, 388, 389, 392, 407, 409, 433, 436]}, "(0, ζ, 0)": {"ζ = 0": [-19, -18, 0, 0, 0, 59, 77, 79, 85, 97, 98, 101, 105, 106, 126, 131, 134, 145, 149, 150, 160, 168, 171, 187, 194, 195, 200, 204, 205, 223, 240, 248, 263, 271, 387, 388, 391, 405, 405, 409, 419, 428], "ζ = 1/4*": [-12, 26, 34, 35, 45, 67, 79, 83, 87, 91, 98, 101, 104, 107, 125, 131, 137, 145, 149, 157, 157, 164, 177, 184, 199, 199, 205, 206, 208, 225, 238, 245, 256, 262, 384, 389, 393, 403, 406, 413, 417, 426], "ζ = 1/2": [38, 38, 48, 48, 57, 57, 78, 78, 88, 88, 99, 99, 113, 113, 129, 129, 145, 145, 152, 152, 161, 161, 180, 180, 203, 203, 208, 208, 223, 223, 239, 239, 247, 247, 385, 385, 399, 399, 410, 410, 421, 421]}, "(0, 0, ζ)": {"ζ = 0": [-72, -18, 0, 0, 0, 27, 77, 79, 85, 98, 98, 101, 105, 105, 126, 134, 135, 142, 150, 160, 167, 171, 179, 187, 190, 194, 195, 200, 204, 206, 248, 248, 263, 281, 384, 388, 390, 391, 405, 412, 419, 457], "ζ = 1/4*": [-69, -12, 27, 27, 34, 54, 71, 81, 84, 88, 102, 105, 107, 108, 125, 128, 136, 141, 151, 165, 167, 170, 173, 187, 187, 194, 195, 196, 204, 206, 247, 249, 264, 280, 384, 387, 390, 391, 407, 411, 419, 457], "ζ = 1/2": [-67, -20, 34, 47, 57, 62, 62, 75, 90, 98, 100, 106, 110, 113, 114, 124, 140, 142, 152, 152, 167, 171, 178, 187, 187, 188, 194, 194, 204, 207, 246, 250, 264, 279, 385, 386, 391, 391, 409, 410, 419, 457]}}, "density_of_states": {"bin_width_cm-1": 25, "percent_of_modes": [1, 6, 6, 10, 11, 8, 9, 9, 9, 6, 4, 1, 0, 0, 0, 8, 9, 2, 0], "percent_imaginary": 1.9}, "mean_frequency_cm-1": null, "zero_point_energy_meV_per_atom": null, "vibrational_entropy_J_per_K_mol_atoms": null, "isochoric_heat_capacity_J_per_K_mol_atoms": null}, "structure": {"cell": {"a": 6.623, "b": 6.696, "c": 8.032, "beta": 107.45}, "sites": [["Sr", "2e", 0.2447, 0.25, 0.4373], ["Ca", "2e", 0.2737, 0.25, 0.9451], ["Ge", "2e", 0.7328, 0.25, 0.8132], ["S", "2e", 0.9242, 0.25, 0.6311], ["S", "2e", 0.9263, 0.25, 0.0863], ["S", "4f", 0.4924, 0.0026, 0.2426]], "relaxed_in": "r²SCAN", "starting_structure": "a calculated one from the Alexandria database"}, "ground_state": {"method": "r²SCAN", "program": "our DFT code", "energy_above_hull_meV_per_atom": 26, "magnetic_order": "none"}, "notes_on_the_results": {"notes": ["There are imaginary modes at 4 of the 8 wavevectors that were calculated. The lowest calculated mode is 72i cm⁻¹ at Γ. It has 72% of its kinetic energy on S and 20% on Ca, and moves the atoms mostly along b. S moves furthest. So the crystal would distort at 0 K, unless zero-point motion prevents it. Heat can make such a structure stable, which harmonic phonons can't show.", "The sums over the modes don't count as values, since they need every mode to be real. With every imaginary mode, which is 1.9% of all, taken as a real one of the same size, the sums over the zone give a mean frequency of 191 cm⁻¹, a zero-point energy of 35.5 meV per atom, and at 298 K an entropy of 34.0 and a heat capacity of 22.8 J/(K·mol of atoms). The lowest gap in the spectrum runs from 291 to 384 cm⁻¹."]}, "run_times": {"this_property": ["Our DFT code, r²SCAN single point, 27 runs (14 atoms, 48 k-points): 16 to 32 s each on 4 vCPUs, summing to 11 min.", "Our DFT code, r²SCAN single point, 83 runs (28 atoms, 24 k-points): 11 to 22 s each on 16 vCPUs (AMD EPYC), summing to 22 min.", "Our DFT code, r²SCAN DFPT permittivity and Born charges with their ground state (14 atoms, 48 k-points, further k-points of its own for the field's response): 28 s on 16 vCPUs (AMD EPYC).", "phonopy, phonon spectrum and thermal properties from given force constants (14 atoms): 3 s on 4 vCPUs (AMD EPYC).", "phonopy, phonon density of states from given force constants (14 atoms): 2 s on 4 vCPUs (AMD EPYC).", "phonopy, phonon dispersion from given force constants (14 atoms): 1 s on 4 vCPUs (AMD EPYC).", "Together these used 6.6 vCPU-hours."]}}